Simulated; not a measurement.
{"formula": "Sr3MgPtO6", "space_group": "R-3c", "property": "Bader charges", "method": {"name": "r²SCAN, with Bader's analysis of the density", "program": "our DFT code", "known_error": "In our tests on over 100 crystals, our DFT code's and VASP's mean charges of an element differed by 0.01 e in the median, and by about 0.3 e at most, in perchlorates, where our DFT code's match a calculation with all the electrons."}, "notes": ["A Bader charge is not an oxidation state: in a salt it's usually smaller, and in an alloy it also counts how the atoms share the space.", "Our own script averages the atoms' charges, and gives any maximum of the density on a bond between two like atoms of a non-metal or metalloid to those atoms.", "The values leave out spin–orbit coupling.", "The remaining notes are on the crystal's structure and ground state.", "In our tests on compounds of Rh, Ir, Pd, Pt or Au with oxygen or a halogen, the gap in r²SCAN was typically 30 to 50% narrower than HSE06's, which may itself be too wide."], "values": {"mean_charges_e": {"Sr": 1.59, "Mg": 1.74, "Pt": 1.42, "O": -1.32}, "mean_basin_volumes_Å3": {"Sr": 16.0, "Mg": 5.1, "Pt": 12.0, "O": 14.0}}, "structure": {"cell": {"a": 9.636, "c": 11.113}, "sites": [["Sr", "18e", 0.3654, 0, 0.25], ["Mg", "6a", 0, 0, 0.25], ["Pt", "6b", 0, 0, 0], ["O", "36f", 0.0212, 0.1724, 0.3841]], "relaxed_in": "r²SCAN", "starting_structure": "a measured one from the Crystallography Open Database"}, "ground_state": {"method": "r²SCAN", "program": "our DFT code", "energy_above_hull_meV_per_atom": 0, "magnetic_order": "none"}, "run_times": {"this_property": ["Our DFT code, r²SCAN single point with Bader charges (22 atoms, 128 k-points): 31 s on 4 vCPUs (Intel Xeon)."]}}